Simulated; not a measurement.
{"formula": "Na2InPuF8", "space_group": "Pmmm", "property": "band gap", "method": {"name": "HSE06, without phonons or spin–orbit coupling", "program": "dft", "known_error": "We have no test on such magnets, and in our tests on four magnetic dioxides of actinides HSE06 missed the measured gap by 0.3 eV on average."}, "notes": ["The least direct gap is taken within one spin.", "HSE06 with spin–orbit coupling isn't set up here for magnets.", "Spin–orbit coupling, which is left out, splits a partly filled f shell, and may change this gap markedly.", "Coordinates of k are in the reciprocal axes of the conventional cell.", "The remaining notes are on the crystal's structure and ground state.", "A partly filled 5f shell has several states in r²SCAN, and a calculation can end in one that is up to 0.1 eV per atom above the lowest, with another gap and another ranking of the magnetic orders.", "r²SCAN puts the filled 5f levels of plutonium too high and the empty ones too low, so the real gap may be much wider than r²SCAN's, as it was by 1.5 to 2 eV in our tests of three dioxides.", "The ground state's two gaps alone don't show whether spin–orbit coupling has inverted the bands.", "r²SCAN can choose the wrong magnetic order, or give one to a crystal that really has none."], "caution": "The crystal's structure or ground state is in some doubt; see the notes after the results.", "values": {"band_gap_eV": 2.66, "gap_type": "indirect, but nearly direct", "valence_top_at": "zone-boundary point k = (0.5, 0.5, 0)", "conduction_bottom_at": "Γ", "least_direct_gap_eV": 2.68, "least_direct_gap_at": "Γ", "band_gap_with_spin_orbit_eV": null}, "structure": {"cell": {"a": 3.808, "b": 5.48, "c": 7.589}, "sites": [["Na", "2q", 0, 0, 0.233], ["In", "1f", 0.5, 0.5, 0], ["Pu", "1h", 0.5, 0.5, 0.5], ["F", "2m", 0, 0.2787, 0], ["F", "2n", 0, 0.2491, 0.5], ["F", "4v", 0.5, 0.2671, 0.2333]], "relaxed_in": "r²SCAN", "starting_structure": "a calculated one from the Alexandria database"}, "ground_state": {"method": "r²SCAN", "program": "dft", "energy_above_hull_meV_per_atom": 35, "band_gap_eV": 0.51, "band_gap_with_spin_orbit_eV": 0.3, "magnetic_order": "ferromagnetic", "kind_of_order_is_decided_in_this_method": false}, "notes_on_the_results": {"notes": ["Both edges belong to the majority spin.", "The remaining notes are on the crystal's structure and ground state.", "The ground state's moments on plutonium are the spins alone, without the orbital moments that spin–orbit coupling brings. The real moments on plutonium, and their order, may be quite different, or they may vanish.", "The magnetic order is undecided, since the lowest states are too close to rank with confidence.", "The magnetic order is in doubt, since the runs that ranked the orders may have filled the orbitals differently."]}, "run_times": {"this_property": ["HSE06 single point with band energies, 2 runs (12 atoms, 54 k-points, bands at 6 k-points, spin-polarised): 3.3 to 4.5 min each on 16 vCPUs (Intel Xeon).", "PBEsol+U single point, 2 runs (12 atoms, 16 k-points, spin-polarised): 23 to 26 s each on 4 vCPUs (Intel Xeon).", "PBEsol+U search for the lowest filling of the orbitals (12 atoms, 16 k-points, spin-polarised, light settings): 3.9 min on 4 vCPUs (Intel Xeon).", "Together these used 2.4 vCPU-hours."]}}